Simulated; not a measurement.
{"formula": "Li3Dy2TmSe6", "space_group": "C2/m", "property": "refractive index and optical absorption", "method": {"name": "r²SCAN by independent particles, moved to HSE06's gap, without excitons, local fields, phonons or spin–orbit coupling", "program": "our DFT code", "known_error": "We have no test with 4f electrons held in the core, and in our tests on 54 other crystals with direct gaps over 1.2 eV, it missed the refractive index measured below the gap by 3% on average."}, "notes": ["The 4f electrons of Dy and Tm are held in the core, so every transition from or to them is missing, and the real crystal can absorb light below these onsets.", "The onsets share the error of HSE06's gap. In our tests on six semiconductors with 4f electrons in the core, HSE06's gap was narrower than the measured one, mostly an edge of absorption, by 0.35 eV on average and by up to 0.6.", "Coordinates of k are in the reciprocal axes of the conventional cell.", "The remaining notes are on the crystal's structure and ground state.", "Dy and Tm are calculated as trivalent, with their 4f electrons held in the core, so those moments and levels are left out. Their PAW files are pslibrary's, regenerated with an added f projector that was set by agreement with VASP.", "Tm's empty 4f level may really lie below the conduction band, and narrow the gap.", "The gap in r²SCAN is typically 20 to 30% too narrow, by our tests."], "caution": "Some of these results are doubtful; see the notes after them.", "values": {"refractive_index_at_long_wavelengths": 2.46, "electronic_permittivity": 6.07, "refractive_index_at_589_nm": 2.63, "refractive_index_at_589_nm_by_polarisation": {"perpendicular to the ab plane": 2.53, "along a": 2.68, "along b": 2.68}, "birefringence_at_long_wavelengths": 0.11, "birefringence_at_589_nm": 0.15, "abbe_number": null, "onset_of_direct_absorption_at_1_per_μm_eV": 3.56, "onset_above_band_gap_eV": 1.17, "onset_of_direct_absorption_at_10_per_μm_eV": 3.61, "direct_absorption_at_589_nm_per_μm": 0, "efficiency_of_an_ideal_solar_cell_0.5_μm_thick_by_direct_absorption_percent": 0.7}, "structure": {"cell": {"a": 6.992, "b": 12.112, "c": 6.887, "beta": 109.78}, "sites": [["Li", "2a", 0, 0, 0], ["Li", "4g", 0, 0.3341, 0], ["Dy", "4h", 0, 0.1667, 0.5], ["Tm", "2d", 0, 0.5, 0.5], ["Se", "4i", 0.2533, 0, 0.7499], ["Se", "8j", 0.2485, 0.335, 0.7505]], "relaxed_in": "r²SCAN", "starting_structure": "a calculated one from the Alexandria database"}, "ground_state": {"method": "r²SCAN", "program": "our DFT code", "energy_above_hull_meV_per_atom": 0, "magnetic_order_without_4f_moments": "none"}, "notes_on_the_results": {"notes": ["Every transition is moved up by 0.43 eV, which makes the least direct gap 2.98 eV, as in HSE06. The band gap in HSE06 is 2.39 eV, and without phonons nothing is absorbed between the two.", "The transition across r²SCAN's least direct gap, at a point near k = (0.01, 0.75, 0), is forbidden or nearly so: its Kane energy 2|p|²/m is under 0.01 eV. The first transition at that point whose mean Kane energy is 1 eV or more lies 0.69 eV higher.", "Direct absorption that is under 1 per μm, but can still matter in a thick piece, begins at the least direct gap of 2.98 eV.", "The polarisations' onsets lie close together: their spread, from where one reaches 1 per μm to where all do, is 0.02 eV.", "Up to 10 eV, the mean ε₂, smoothed by 0.1 eV, has peaks of 13 at 4.0 eV and 11 at 7.1 eV.", "The mean index rises by 0.1462 from 656 to 486 nm, for an Abbe number of 11.2, which doesn't count, since with phonons the crystal would absorb some of that light across its indirect gap.", "Sunlight (AM1.5G) offers 7.7 mA/cm² above the band gap of 2.39 eV, of which a film 500 nm thick on a mirror, with no reflection at its front, absorbs 0.4 by direct transitions. With only the radiative loss of a perfect absorber with that gap, a film's efficiency would be 0.7%. With so indirect a gap a real film also absorbs with a phonon's help, as silicon does, and could be far more efficient."]}, "run_times": {"this_property": ["Our DFT code, HSE06 single point with band energies (12 atoms, 36 k-points, bands at 4 k-points): 2.7 min on 16 vCPUs (Intel Xeon).", "Our DFT code, r²SCAN single point with independent-particle optics (12 atoms, 4×4×4 k-mesh, 136 bands, k·p interpolation between the k-points): 2.5 min on 4 vCPUs (Intel Xeon).", "Our DFT code, r²SCAN single point with independent-particle optics (12 atoms, 4×4×4 k-mesh, 1 k-point for the optics, 39 empty bands): 36 s on 4 vCPUs (Intel Xeon).", "Together these used 56 vCPU-minutes."]}}